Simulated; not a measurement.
{"formula": "OsO2Br2", "space_group": "I4/mmm", "property": "relaxed structure and formation energy", "method": {"name": "r²SCAN+rVV10", "program": "dft", "known_error": "On layered crystals in our tests, it missed measured formation enthalpies by 0.08 eV per atom and volumes by 1.9% on average. Its competing phases and elements may have used any of our builds. Put on one zero, their energies agreed within 0.13 meV per atom in nine of ten, but about one magnetic run in fifty ended in another state."}, "notes": ["A learned potential took the relaxation's first steps, and DFT finished it. No distortion of lower symmetry was looked for, except any that an order of spins or orbitals brings, so the crystal may be unstable against one.", "The values with spin–orbit coupling rest on a further run, with no atom moved and the spins started along c. All the others leave it out.", "The hull is built from a list of measured and predicted phases of these elements, in the same method. Most of those were relaxed by a learned potential and then loosely by DFT, which in a few left the potential's cell as it was.", "In our tests the cohesive energies of 22 transition metals missed by 0.4 eV per atom on average, and a compound carries its elements' errors in proportion.", "The states at the Fermi level are averaged over about 0.1 eV.", "The formation energy is relative to hcp Os, O₂ molecules and solid Br₂.", "Our list of phases has no other structure of this formula, so none was compared.", "Without a U, r²SCAN+rVV10 can turn an insulating oxide or halide with moments into a metal.", "The magnetic orders were compared without spin–orbit coupling, which is strong on Os, and can change which is lowest.", "r²SCAN+rVV10 can give a metal moments that are too large, or that the real one lacks, and can choose the wrong order."], "structure": {"cell": {"a": 3.694, "c": 15.06}, "sites": [["Os", "2a", 0, 0, 0], ["O", "4c", 0, 0.5, 0], ["Br", "4e", 0, 0, 0.1656]], "relaxed_in": "r²SCAN+rVV10", "before_relaxation": {"source": "a guess, made by putting other elements into another crystal's structure, and relaxing or resizing it with learned potentials", "space_group": "I4/mmm", "cell": {"a": 3.694, "c": 15.902}, "sites": [["Os", "2a", 0, 0, 0], ["O", "4c", 0, 0.5, 0], ["Br", "4e", 0, 0, 0.1576]]}}, "values": {"formation_energy_eV_per_atom": -0.673, "energy_above_hull_meV_per_atom": 15, "cohesive_energy_eV_per_atom": 4.12, "band_gap_eV": 0.0, "states_at_fermi_level_per_eV_per_atom": 0.67, "unenhanced_sommerfeld_coefficient_mJ_per_K2_per_mol_of_atoms": 1.58, "density_g_per_cm3": 6.17, "volume_Å3_per_atom": 20.56, "magnetic_order": "antiferromagnetic", "kind_of_order_is_decided_in_this_method": true, "net_moment_μB_per_formula_unit": 0.0, "formation_energy_with_spin_orbit_eV_per_atom": -0.68, "band_gap_with_spin_orbit_eV": 0.0, "states_at_fermi_level_with_spin_orbit_per_eV_per_atom": 0.78, "dimensions_of_bonding": 2, "is_polar": false, "nearest_neighbours_Å": {"Os–O": 1.85, "Os–Br": 2.49}, "neighbours": {"Os": "4 O at 1.85 Å and 2 Br at 2.49 Å [OsO₄Br₂ octahedron]", "O": "2 Os at 1.85 Å (180° apart)", "Br": "1 Os at 2.49 Å"}, "shortest_distances_of_other_pairs_Å": {"Os–Os": 3.69}, "lowest_mixture_of_other_formulas": [{"formula": "Os2O5", "space_group": "C2/c", "share_of_atoms": 0.467, "formation_energy_eV_per_atom": -1.124, "structure_is_from": "OQMD"}, {"formula": "OsOBr3", "space_group": "P4_2/mnm", "share_of_atoms": 0.333, "formation_energy_eV_per_atom": -0.49, "structure_is_by_analogy": true}, {"formula": "Br2", "share_of_atoms": 0.2}], "energy_above_that_mixture_meV_per_atom": 15}, "notes_on_the_results": {"notes": ["Through its 4 O and 2 Br, Os shares corners with 4 Os (Os–O–Os 180°).", "The strongest bonds, judged by their lengths, form layers, and the shortest contact between those is Br–Br at 3.65 Å.", "Spin–orbit coupling takes its largest spin moment from 0.32 to 0.13 μB."]}, "run_times": {"relaxation_and_ground_state": ["The learned potential PET-MAD, first guess at the structure, which DFT may not use (5 atoms): 12 s on 4 vCPUs (AMD EPYC).", "r²SCAN+rVV10 single point, 6 runs: from 5 s (5 atoms, 200 k-points, light settings) to 13 s (5 atoms, 72 k-points, spin-polarised) on 4 vCPUs (Intel Xeon), summing to 52 s.", "r²SCAN+rVV10 single point, 2 runs (10 atoms, spin-polarised): 21 s (512 k-points) and 24 s (100 k-points, light settings) on 16 vCPUs (Intel Xeon).", "r²SCAN+rVV10 relaxation (5 atoms, 400 k-points, 6 steps): 21 s on 4 vCPUs (Intel Xeon).", "r²SCAN+rVV10 relaxation, 5 runs: from 9 s (5 atoms, 1,024 k-points, 6 steps) to 22 s (10 atoms, 480 k-points, spin-polarised, 4 steps) on 16 vCPUs, summing to 68 s.", "r²SCAN+rVV10 single point with band energies (10 atoms, 512 k-points, bands at 186 k-points, spin-polarised): 22 s on 16 vCPUs (Intel Xeon).", "r²SCAN+rVV10 single point with density of states (10 atoms, 100 k-points, 800-point k-mesh for the density of states, spin-polarised): 33 s on 16 vCPUs (Intel Xeon).", "r²SCAN+rVV10+SOC single point with density of states (10 atoms, 100 k-points, 800-point k-mesh for the density of states): 69 s on 16 vCPUs (Intel Xeon).", "Together these used 69 vCPU-minutes."]}}